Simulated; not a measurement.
{"formula": "Ba2CaMgAl2F14", "space_group": "C2/c", "property": "band gap", "method": {"name": "HSE06, without phonons or spin–orbit coupling, but for the values that name the coupling", "program": "dft"}, "structure": {"cell": {"a": 13.57, "b": 5.198, "c": 14.58, "beta": 92.08}, "sites": [["Ba", "8f", 0.192, 0.4618, 0.1179], ["Ca", "4e", 0, 0.938, 0.25], ["Mg", "4a", 0, 0, 0], ["Al", "8f", 0.116, 0.4949, 0.3785], ["F", "8f", 0.0072, 0.4403, 0.6592], ["F", "8f", 0.0663, 0.0522, 0.1192], ["F", "8f", 0.0783, 0.3124, 0.4765], ["F", "8f", 0.1124, 0.2114, 0.9492], ["F", "8f", 0.1271, 0.218, 0.3063], ["F", "8f", 0.1587, 0.3017, 0.7847], ["F", "8f", 0.2406, 0.459, 0.422]], "relaxed_in": "r²SCAN", "starting_structure": "a measured one from the Crystallography Open Database"}, "values": {"band_gap_eV": 9.75, "gap_type": "direct", "valence_top_at": "Γ", "conduction_bottom_at": "Γ", "least_direct_gap_eV": 9.75, "band_gap_with_spin_orbit_eV": 9.75}, "ground_state": {"method": "r²SCAN", "program": "dft", "energy_above_hull_meV_per_atom": 0, "band_gap_eV": 8.43, "magnetic_order": "none"}, "notes_on_the_results": {"notes": ["Spin–orbit coupling doesn't change the gap in r²SCAN on this structure, and so is taken not to change HSE06's."], "on_the_method": {"known_error": "In our tests on 19 halides to which it gave over 6 eV, HSE06 was 2 eV narrower than the measured gap on average."}}, "run_times": {"this_property": ["HSE06 single point (40 atoms, 12 k-points): 22 s on 16 vCPUs (AMD EPYC).", "r²SCAN+SOC single point with band energies (40 atoms, 24 k-points, with a search for the band edges over many further k-points): 39 s on 16 vCPUs (AMD EPYC).", "Together these used 16 vCPU-minutes.", "Of these, the runs added for a study of the band edges with spin–orbit coupling (methods run: r²SCAN+SOC) used 10 vCPU-minutes.", "A calculation may also rest on runs that weren't added for it."]}}